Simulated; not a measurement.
{"formula": "Ba2Fe2Si2C", "space_group": "C2/m", "property": "band gap", "method": {"name": "HSE06, without phonons or spin–orbit coupling", "program": "dft", "known_error": "In our tests HSE06 closed several narrow gaps, of up to 0.3 eV, and an optical one of 0.75 eV. A zero can also be false where the real crystal has a lower symmetry."}, "notes": ["The remaining notes are on the crystal's structure and ground state.", "r²SCAN puts the magnetic metals Cr, Fe and Co too low in energy beside many of their compounds, so one that has been made can seem unstable, most of all where that element is among its competing phases.", "r²SCAN can give a metal moments that are too large, or that the real one lacks, and can choose the wrong order."], "values": {"band_gap_eV": 0.0}, "structure": {"cell": {"a": 11.505, "b": 4.146, "c": 7.723, "beta": 124.62}, "sites": [["Ba", "4i", 0.4435, 0, 0.6866], ["Fe", "4i", 0.1763, 0, 0.0657], ["Si", "4i", 0.2156, 0, 0.8029], ["C", "2a", 0, 0, 0]], "relaxed_in": "r²SCAN", "starting_structure": "a calculated one from the Alexandria database"}, "ground_state": {"method": "r²SCAN", "program": "dft", "energy_above_hull_meV_per_atom": 158, "band_gap_eV": 0.0, "magnetic_order": "antiferromagnetic"}, "run_times": {"this_property": ["HSE06 single point with band energies (7 atoms, 108 k-points, bands at 9 k-points, spin-polarised): 40 s on 16 vCPUs (AMD EPYC).", "HSE06 single point (7 atoms, 108 k-points, spin-polarised): 2.2 min on 16 vCPUs (Intel Xeon).", "Together these used 47 vCPU-minutes."]}}